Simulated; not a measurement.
{"formula": "Zn3PCl3", "space_group": "Pm", "property": "electric field gradients and quadrupole couplings", "method": {"name": "r²SCAN+rVV10", "program": "dft", "known_error": "In our tests on 74 crystals, 83 quadrupole couplings of various elements lay typically 10% from the measured ones, and within 25% four times in five, though small ones can be far off."}, "notes": ["The gradients are for atoms at rest. Vzz is the tensor's principal value of largest size. A coupling is the size of eQVzz/h, for the isotope's tabulated quadrupole moment Q (Stone, IAEA, INDC(NDS)-0833, 2021). A site's number counts its element's sites in the structure's order.", "The remaining notes are on the crystal's structure and ground state.", "The gap in r²SCAN+rVV10 is typically 20 to 30% too narrow, by our tests."], "caution": "The crystal's structure or ground state is in some doubt; see the notes after the results.", "values": {"sites": {"Zn1": {"Vzz_1e21_V_per_m2": -8.62, "asymmetry": 0.14, "isotope": "67Zn", "quadrupole_coupling_size_MHz": 25.4, "highest_NQR_line_MHz": 7.6}, "Zn2": {"Vzz_1e21_V_per_m2": -8.49, "asymmetry": 0.16, "isotope": "67Zn", "quadrupole_coupling_size_MHz": 25.1, "highest_NQR_line_MHz": 7.48}, "Zn3": {"Vzz_1e21_V_per_m2": -12.9, "asymmetry": 0.44, "isotope": "67Zn", "quadrupole_coupling_size_MHz": 38.0, "highest_NQR_line_MHz": 11.0}, "P": {"Vzz_1e21_V_per_m2": -1.92, "asymmetry": 0.57}, "Cl1": {"Vzz_1e21_V_per_m2": -11.6, "asymmetry": 0.71, "Vzz_axis": "along b", "isotope": "35Cl", "quadrupole_coupling_size_MHz": 22.8, "highest_NQR_line_MHz": 12.3}, "Cl2": {"Vzz_1e21_V_per_m2": -10.3, "asymmetry": 0.14, "Vzz_axis": "at 76° to its shortest bond (to Zn)", "isotope": "35Cl", "quadrupole_coupling_size_MHz": 20.4, "highest_NQR_line_MHz": 10.2}, "Cl3": {"Vzz_1e21_V_per_m2": -9.3, "asymmetry": 0.29, "Vzz_axis": "at 77° to its shortest bond (to Zn)", "isotope": "35Cl", "quadrupole_coupling_size_MHz": 18.4, "highest_NQR_line_MHz": 9.31}}}, "structure": {"cell": {"a": 6.364, "b": 3.927, "c": 6.586, "beta": 88.13}, "sites": [["Zn", "1a", 0, 0, 0], ["Zn", "1a", 0.5054, 0, 0.7334], ["Zn", "1b", 0.0517, 0.5, 0.5551], ["P", "1a", 0.155, 0, 0.6868], ["Cl", "1a", 0.6425, 0, 0.0517], ["Cl", "1b", 0.1031, 0.5, 0.1896], ["Cl", "1b", 0.6628, 0.5, 0.5694]], "relaxed_in": "r²SCAN+rVV10", "starting_structure": "a calculated one, made by putting other elements into a structure from the Materials Project or the Crystallography Open Database and relaxing it with the learned potential PET-OMat"}, "ground_state": {"method": "r²SCAN+rVV10", "program": "dft", "energy_above_hull_meV_per_atom": 3, "magnetic_order": "none"}, "notes_on_the_results": {"notes": ["By Löwdin's projections, Cl1's p orbital along the axis of Vzz holds 1.98 electrons, and the two across it 1.84 each on average; Cl2's p orbital along the axis of Vzz holds 1.97 electrons, and the two across it 1.85 each on average; Cl3's p orbital along the axis of Vzz holds 1.96 electrons, and the two across it 1.86 each on average. These counts move charge from anions to cations, so they compare only between sites with like neighbours, and to about 0.03 electron. In our tests an imbalance of under 0.2 electron followed the gradient poorly.", "The remaining notes are on the crystal's structure and ground state.", "Learned potentials relaxed some other structures of this formula and put them higher, and DFT didn't calculate them, so one may still be lower."]}, "run_times": {"this_property": ["r²SCAN+rVV10 single point with electric field gradients (7 atoms, 224 k-points): 42 s on 4 vCPUs (Intel Xeon).", "r²SCAN+rVV10 single point (7 atoms, 224 k-points): 54 s on 4 vCPUs (Intel Xeon).", "Together these used 6.4 vCPU-minutes."]}}